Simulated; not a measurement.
{"formula": "ScGa2AlO6", "space_group": "C2/c", "property": "infrared spectrum", "method": {"name": "r²SCAN, from the harmonic vibrations at Γ and the Born charges", "program": "dft", "known_error": "In our tests of r²SCAN on 200 measured infrared and Raman lines of 41 crystals, half of the frequencies were within 1.6% and nine in ten within 7%, soft ones worst, but no intensity was compared with a measurement."}, "notes": ["By symmetry, the optical modes are 14Ag + 16Bg, seen in Raman spectra alone; and 13Au + 14Bu, seen in infrared spectra alone.", "Only a few kinds of bond are examined in naming a mode's motion, so it may also stretch others.", "The lines are at their harmonic, transverse frequencies. Stability away from Γ wasn't calculated. Intensities are areas, averaged over directions and for a mole of the formula as it's written. A relative one has the largest as 100, and is null where symmetry forbids the line. Brackets give the direction of the field that is absorbed. Only the main shares of the kinetic energy are given.", "The remaining notes are on the crystal's structure and ground state.", "The gap in r²SCAN is typically 20 to 30% too narrow, by our tests."], "caution": "Some of these results are doubtful; see the notes after them.", "structure": {"cell": {"a": 9.391, "b": 8.886, "c": 5.202, "beta": 98.39}, "sites": [["Sc", "4e", 0, 0.097, 0.25], ["Ga", "8f", 0.1859, 0.4072, 0.2965], ["Al", "4e", 0, 0.7262, 0.25], ["O", "8f", 0.1057, 0.2587, 0.0819], ["O", "8f", 0.1139, 0.0988, 0.6319], ["O", "8f", 0.1305, 0.4127, 0.6276]], "relaxed_in": "r²SCAN", "starting_structure": "a calculated one from the Alexandria database"}, "values": {"infrared_active_lines": 27, "strongest_line_cm-1": 606, "its_intensity_km_per_mol": 1322, "total_intensity_km_per_mol": 7829, "highest_polar_longitudinal_frequency_cm-1": 816, "lines": [{"frequency_cm-1": 104, "symmetry": "Bg", "relative_intensity": null, "raman_active": true, "kinetic_energy": "Ga 49%, Sc 34%"}, {"frequency_cm-1": 141, "symmetry": "Ag", "relative_intensity": null, "raman_active": true, "kinetic_energy": "Ga 84%, O 16%"}, {"frequency_cm-1": 141, "symmetry": "Bu (⊥ b)", "relative_intensity": 10, "raman_active": false, "kinetic_energy": "Ga 42%, O 29%, Sc 22%"}, {"frequency_cm-1": 150, "symmetry": "Bg", "relative_intensity": null, "raman_active": true, "kinetic_energy": "Ga 58%, O 20%, Sc 19%"}, {"frequency_cm-1": 179, "symmetry": "Ag", "relative_intensity": null, "raman_active": true, "kinetic_energy": "Ga 63%, O 22%"}, {"frequency_cm-1": 182, "symmetry": "Bu (⊥ b)", "relative_intensity": 0, "raman_active": false, "kinetic_energy": "Sc 47%, Ga 32%, O 18%"}, {"frequency_cm-1": 193, "symmetry": "Au (∥ b)", "relative_intensity": 0, "raman_active": false, "kinetic_energy": "Ga 77%"}, {"frequency_cm-1": 195, "symmetry": "Ag", "relative_intensity": null, "raman_active": true, "kinetic_energy": "Ga 71%"}, {"frequency_cm-1": 196, "symmetry": "Bg", "relative_intensity": null, "raman_active": true, "kinetic_energy": "Ga 52%, O 34%"}, {"frequency_cm-1": 223, "symmetry": "Bu (⊥ b)", "relative_intensity": 21, "raman_active": false, "kinetic_energy": "O 57%, Ga 33%"}, {"frequency_cm-1": 226, "symmetry": "Bg", "relative_intensity": null, "raman_active": true, "kinetic_energy": "Al 35%, Ga 30%, Sc 22%"}, {"frequency_cm-1": 231, "symmetry": "Bg", "relative_intensity": null, "raman_active": true, "kinetic_energy": "O 56%, Al 24%"}, {"frequency_cm-1": 253, "symmetry": "Au (∥ b)", "relative_intensity": 0, "raman_active": false, "kinetic_energy": "Ga 65%, O 29%"}, {"frequency_cm-1": 261, "symmetry": "Bu (⊥ b)", "relative_intensity": 10, "raman_active": false, "kinetic_energy": "O 53%, Ga 21%, Sc 21%"}, {"frequency_cm-1": 284, "symmetry": "Au (∥ b)", "relative_intensity": 9, "raman_active": false, "kinetic_energy": "O 82%"}, {"frequency_cm-1": 287, "symmetry": "Ag", "relative_intensity": null, "raman_active": true, "kinetic_energy": "O 82%"}, {"frequency_cm-1": 297, "symmetry": "Bg", "relative_intensity": null, "raman_active": true, "kinetic_energy": "O 38%, Ga 33%, Sc 25%"}, {"frequency_cm-1": 297, "symmetry": "Au (∥ b)", "relative_intensity": 0, "raman_active": false, "kinetic_energy": "Ga 47%, Sc 26%, O 22%"}, {"frequency_cm-1": 302, "symmetry": "Bu (⊥ b)", "relative_intensity": 13, "raman_active": false, "kinetic_energy": "O 49%, Al 34%", "motion": "stretches Al–O"}, {"frequency_cm-1": 327, "symmetry": "Ag", "relative_intensity": null, "raman_active": true, "kinetic_energy": "Al 55%, O 26%"}, {"frequency_cm-1": 332, "symmetry": "Bg", "relative_intensity": null, "raman_active": true, "kinetic_energy": "O 70%"}, {"frequency_cm-1": 334, "symmetry": "Au (∥ b)", "relative_intensity": 1, "raman_active": false, "kinetic_energy": "O 75%"}, {"frequency_cm-1": 351, "symmetry": "Ag", "relative_intensity": null, "raman_active": true, "kinetic_energy": "Sc 50%, O 24%, Ga 23%"}, {"frequency_cm-1": 354, "symmetry": "Bg", "relative_intensity": null, "raman_active": true, "kinetic_energy": "O 70%"}, {"frequency_cm-1": 370, "symmetry": "Bu (⊥ b)", "relative_intensity": 54, "raman_active": false, "kinetic_energy": "O 63%"}, {"frequency_cm-1": 376, "symmetry": "Au (∥ b)", "relative_intensity": 96, "raman_active": false, "kinetic_energy": "O 51%, Al 39%", "motion": "stretches Al–O"}, {"frequency_cm-1": 379, "symmetry": "Bu (⊥ b)", "relative_intensity": 19, "raman_active": false, "kinetic_energy": "O 57%, Sc 21%"}, {"frequency_cm-1": 396, "symmetry": "Ag", "relative_intensity": null, "raman_active": true, "kinetic_energy": "O 96%"}, {"frequency_cm-1": 411, "symmetry": "Bg", "relative_intensity": null, "raman_active": true, "kinetic_energy": "O 71%, Sc 20%"}, {"frequency_cm-1": 411, "symmetry": "Au (∥ b)", "relative_intensity": 28, "raman_active": false, "kinetic_energy": "O 40%, Sc 33%, Al 21%"}, {"frequency_cm-1": 411, "symmetry": "Ag", "relative_intensity": null, "raman_active": true, "kinetic_energy": "O 94%"}, {"frequency_cm-1": 434, "symmetry": "Bu (⊥ b)", "relative_intensity": 12, "raman_active": false, "kinetic_energy": "O 57%, Al 29%"}, {"frequency_cm-1": 450, "symmetry": "Au (∥ b)", "relative_intensity": 27, "raman_active": false, "kinetic_energy": "O 87%"}, {"frequency_cm-1": 463, "symmetry": "Ag", "relative_intensity": null, "raman_active": true, "kinetic_energy": "O 73%, Al 22%"}, {"frequency_cm-1": 464, "symmetry": "Bg", "relative_intensity": null, "raman_active": true, "kinetic_energy": "O 53%, Al 34%"}, {"frequency_cm-1": 474, "symmetry": "Bu (⊥ b)", "relative_intensity": 9, "raman_active": false, "kinetic_energy": "Al 44%, O 28%"}, {"frequency_cm-1": 500, "symmetry": "Bg", "relative_intensity": null, "raman_active": true, "kinetic_energy": "Al 38%, O 29%, Sc 20%"}, {"frequency_cm-1": 517, "symmetry": "Bu (⊥ b)", "relative_intensity": 90, "raman_active": false, "kinetic_energy": "O 70%, Al 21%", "motion": "stretches Al–O and Ga–O"}, {"frequency_cm-1": 529, "symmetry": "Bg", "relative_intensity": null, "raman_active": true, "kinetic_energy": "O 78%, Al 15%", "motion": "stretches Al–O"}, {"frequency_cm-1": 531, "symmetry": "Ag", "relative_intensity": null, "raman_active": true, "kinetic_energy": "O 86%"}, {"frequency_cm-1": 556, "symmetry": "Bu (⊥ b)", "relative_intensity": 39, "raman_active": false, "kinetic_energy": "O 85%", "motion": "stretches Ga–O and Al–O"}, {"frequency_cm-1": 566, "symmetry": "Au (∥ b)", "relative_intensity": 8, "raman_active": false, "kinetic_energy": "O 98%"}, {"frequency_cm-1": 593, "symmetry": "Bg", "relative_intensity": null, "raman_active": true, "kinetic_energy": "O 85%", "motion": "stretches Ga–O and Al–O"}, {"frequency_cm-1": 606, "symmetry": "Bu (⊥ b)", "relative_intensity": 100, "raman_active": false, "kinetic_energy": "O 83%", "motion": "stretches Ga–O"}, {"frequency_cm-1": 626, "symmetry": "Au (∥ b)", "relative_intensity": 12, "raman_active": false, "kinetic_energy": "O 94%", "motion": "stretches Ga–O"}, {"frequency_cm-1": 629, "symmetry": "Bg", "relative_intensity": null, "raman_active": true, "kinetic_energy": "O 88%", "motion": "stretches Ga–O"}, {"frequency_cm-1": 632, "symmetry": "Ag", "relative_intensity": null, "raman_active": true, "kinetic_energy": "O 92%", "motion": "stretches Ga–O"}, {"frequency_cm-1": 638, "symmetry": "Ag", "relative_intensity": null, "raman_active": true, "kinetic_energy": "O 92%", "motion": "stretches Ga–O"}, {"frequency_cm-1": 648, "symmetry": "Ag", "relative_intensity": null, "raman_active": true, "kinetic_energy": "O 92%", "motion": "stretches Ga–O"}, {"frequency_cm-1": 656, "symmetry": "Bu (⊥ b)", "relative_intensity": 0, "raman_active": false, "kinetic_energy": "O 95%", "motion": "stretches Ga–O"}, {"frequency_cm-1": 671, "symmetry": "Au (∥ b)", "relative_intensity": 0, "raman_active": false, "kinetic_energy": "O 93%", "motion": "stretches Ga–O and Al–O"}, {"frequency_cm-1": 671, "symmetry": "Bg", "relative_intensity": null, "raman_active": true, "kinetic_energy": "O 90%", "motion": "stretches Ga–O"}, {"frequency_cm-1": 691, "symmetry": "Au (∥ b)", "relative_intensity": 3, "raman_active": false, "kinetic_energy": "O 98%", "motion": "stretches Ga–O"}, {"frequency_cm-1": 735, "symmetry": "Bg", "relative_intensity": null, "raman_active": true, "kinetic_energy": "O 91%", "motion": "stretches Ga–O"}, {"frequency_cm-1": 735, "symmetry": "Au (∥ b)", "relative_intensity": 22, "raman_active": false, "kinetic_energy": "O 91%", "motion": "stretches Ga–O"}, {"frequency_cm-1": 747, "symmetry": "Bu (⊥ b)", "relative_intensity": 8, "raman_active": false, "kinetic_energy": "O 92%", "motion": "stretches Ga–O"}, {"frequency_cm-1": 775, "symmetry": "Ag", "relative_intensity": null, "raman_active": true, "kinetic_energy": "O 93%", "motion": "stretches Ga–O"}]}, "ground_state": {"method": "r²SCAN", "program": "dft", "energy_above_hull_meV_per_atom": 36, "magnetic_order": "none"}, "notes_on_the_results": {"notes": ["The second strongest line, at 376 cm⁻¹, is 96% as strong as the strongest, so a small error could make them change places.", "The Born charges, as means over directions and each element's atoms, are 3.74 for Sc, 2.90 for Ga, 3.15 for Al and −2.11 for O. A line's dipole needn't follow from the mean Born charges, since their principal values run from −2.71 to −1.38 for O."]}, "run_times": {"this_property": ["r²SCAN DFPT Γ-point phonons, permittivity and Born charges with their ground state (20 atoms, 48 k-points, further k-points of its own for the field's response): 53 s on 16 vCPUs (AMD EPYC)."]}}